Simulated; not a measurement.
{"formula": "CdSbO2F", "space_group": "P2_1/m", "property": "relaxed structure and formation energy", "method": {"name": "r²SCAN+rVV10", "program": "dft", "known_error": "On layered crystals in our tests, it missed measured formation enthalpies by 0.08 eV per atom and volumes by 1.9% on average. Its competing phases and elements may have used any of our builds. Put on one zero, their energies agreed within 0.13 meV per atom in nine of ten, but about one magnetic run in fifty ended in another state."}, "notes": ["A learned potential took the relaxation's first steps, and DFT finished it. No distortion of lower symmetry was looked for, except any that an order of spins or orbitals brings, so the crystal may be unstable against one.", "The values with spin–orbit coupling rest on a further run, with no atom moved. All the others leave it out.", "The hull is built from a list of measured and predicted phases of these elements, in the same method. Most of those were relaxed by a learned potential and then loosely by DFT, which in a few left the potential's cell as it was.", "A label such as O1 counts that element's sites, in the structure's order.", "The formation energy is relative to hcp Cd, rhombohedral Sb, O₂ molecules and F₂ molecules.", "Our list of phases has no other structure of this formula, so none was compared.", "The gap in r²SCAN+rVV10 is typically 20 to 30% too narrow, by our tests."], "values": {"formation_energy_eV_per_atom": -1.754, "energy_above_hull_meV_per_atom": 11, "cohesive_energy_eV_per_atom": 3.9, "band_gap_eV": 2.55, "gap_is_direct": false, "least_direct_gap_eV": 2.61, "density_g_per_cm3": 6.22, "volume_Å3_per_atom": 15.22, "magnetic_order": "none", "formation_energy_with_spin_orbit_eV_per_atom": -1.746, "band_gap_with_spin_orbit_eV": 2.55, "least_direct_gap_with_spin_orbit_eV": 2.6, "dimensions_of_bonding": 3, "is_polar": false, "nearest_neighbours_Å": {"Sb–O": 1.96, "Cd–F": 2.15}, "neighbours": {"Cd": "3 F (1 at 2.15 and 2 at 2.66 Å) and 4 O (2 at 2.24, 1 at 2.28 and 1 at 2.66 Å) [1 more F at 3.15 Å]", "Sb": "4 O (1 at 1.96, 1 at 2.07 and 2 at 2.14 Å) [SbO₄, all to one side, with angles of 71, 83, 104 and 135°]", "O1": "3 Sb (1 at 2.07 and 2 at 2.14 Å) and 1 Cd at 2.66 Å", "O2": "1 Sb at 1.96 Å and 3 Cd (2 at 2.24 and 1 at 2.28 Å)", "F": "3 Cd (1 at 2.15 and 2 at 2.66 Å)"}, "shortest_distances_of_other_pairs_Å": {"Cd–Cd": 3.26, "Sb–Sb": 3.42, "Cd–Sb": 3.49}, "lowest_mixture_of_other_formulas": [{"formula": "Cd2Sb2O7", "space_group": "Fd-3m", "share_of_atoms": 0.55, "formation_energy_eV_per_atom": -1.612, "structure_is_from": "the Materials Project"}, {"formula": "CdF2", "space_group": "Fm-3m", "share_of_atoms": 0.3, "formation_energy_eV_per_atom": -2.529, "structure_is_from": "the Materials Project"}, {"formula": "Sb2O3", "space_group": "Pccn", "share_of_atoms": 0.083, "formation_energy_eV_per_atom": -1.449, "structure_is_from": "the Materials Project"}, {"formula": "Sb", "share_of_atoms": 0.067}], "energy_above_that_mixture_meV_per_atom": 11}, "structure": {"cell": {"a": 5.238, "b": 3.945, "c": 7.407, "beta": 96}, "sites": [["Cd", "2e", 0.2077, 0.25, 0.4179], ["Sb", "2e", 0.1992, 0.25, 0.8881], ["O", "2e", 0.9512, 0.25, 0.0878], ["O", "2e", 0.9723, 0.25, 0.6606], ["F", "2e", 0.6032, 0.25, 0.3662]], "relaxed_in": "r²SCAN+rVV10", "before_relaxation": {"source": "a calculated one from the Alexandria database", "space_group": "P2_1/m", "cell": {"a": 5.545, "b": 3.985, "c": 7.579, "beta": 99.08}, "sites": [["Cd", "2e", 0.2117, 0.25, 0.4304], ["Sb", "2e", 0.1896, 0.25, 0.895], ["O", "2e", 0.9522, 0.25, 0.0844], ["O", "2e", 0.9774, 0.25, 0.6573], ["F", "2e", 0.5807, 0.25, 0.3625]]}}, "notes_on_the_results": {"notes": ["Through its 4 O and 3 F, Cd shares edges with 6 Cd and 2 Sb, and corners with 2 Sb. Through its 4 O, Sb shares edges with 2 Cd and 2 Sb, and corners with 2 Cd and 2 Sb (Sb–O–Sb 135°).", "The strongest bonds, judged by their lengths, form layers, but the longer bonds between those, of which the shortest is Cd–F at 2.66 Å, add up to enough for the network to count as three-dimensional. They wouldn't if all were about 0.1 Å longer, so calling it three-dimensional says little about how firmly the layers hold.", "The Sb₂O₃ in the mixture lies 4 meV per atom below its usual form, which is in space group Fd-3m (COD 9007609).", "No moments survive from a start with parallel spins.", "The band gap is indirect, from Γ to a point near k = (0.09, 0.02, −0.29). At their nearest, the two edges' k-points lie 0.26 Å⁻¹ apart. The least direct gap lies at Γ. Here k is in the reciprocal axes of the conventional cell."]}, "run_times": {"relaxation_and_ground_state": ["The learned potential PET-MAD, first guess at the structure, which DFT may not use (10 atoms): 11 s on 4 vCPUs (Intel Xeon).", "r²SCAN+rVV10 single point, 2 runs (10 atoms): 3 s (36 k-points) and 15 s (60 k-points, spin-polarised) on 4 vCPUs.", "r²SCAN+rVV10 relaxation, 3 runs (10 atoms): from 15 s (60 k-points, 2 steps) to 39 s (60 k-points, 10 steps) on 4 vCPUs (Intel Xeon), summing to 70 s.", "r²SCAN+rVV10 single point with band energies, 3 runs (10 atoms, 60 k-points): from 6 s (bands at 20 k-points) to 11 s (bands at 127 k-points) on 4 vCPUs, summing to 26 s.", "r²SCAN+rVV10+SOC single point with band energies (10 atoms, 36 k-points, bands at 13 k-points): 18 s on 4 vCPUs (Intel Xeon 6975P-C).", "Together these used 9.5 vCPU-minutes."]}}